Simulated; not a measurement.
{"formula": "ZnO", "crystal": "ZnO", "space_group": "P6_3mc", "property": "how much a point defect lowers the lattice thermal conductivity", "of": {"defect": "N on O's site", "site": "2b (0.3333, 0.6667, 0.3793)", "charge": 0, "unpaired_electrons": 1, "guest's_distance_from_that_site_in_r²SCAN_Å": 0.0, "masses_amu": {"N": 14.0, "O": 16.0}, "1e20_per_cm3_as_percent_of_the_atoms": 0.12}, "series": ["Defects on O's site in ZnO, at a charge of 0, as scatterers of heat", "N on O's site in ZnO, at each charge, as a scatterer of heat", "N on O's site in different crystals, at a charge of 0, as a scatterer of heat"], "method": {"programs": "VASP 6.6.1 for the forces, phono3py 4.13 for three-phonon scattering and the Boltzmann equation, FourPhonon 1.3 for four-phonon scattering, and our own scripts for the sum over the three lowest branches, isotope scattering (by Tamura's formula), relaxations, force constants and T-matrix", "steps": ["The defect's spin and starting structure were taken from a separate search of ours in VASP, among several structures. By that search's energies in r²SCAN, set against HSE06's band edges, this is its stable charge for Fermi levels from 0.81 to 1.57 eV above the valence-band top, in a gap of 2.54 eV.", "It was relaxed in r²SCAN in supercells of 72 and 192 sites, and from r²SCAN's structure in HSE06 and in PBEsol in 72, each at that method's own lattice constants, with its spin held. Since one k-point can distort a defect in the small supercell, r²SCAN relaxed it there with 3 symmetric ones, and the force that one alone then leaves was taken out of the other two methods' relaxations. Its distances and stretching constants are given for the large supercell in r²SCAN, and for the small one in the other two. ", "In each of those, force constants were calculated for the guest and its first neighbours, and for any far-moved or spin-bearing atoms and their neighbours, by moves of ±0.02 Å, with symmetry used for equivalent atoms. In r²SCAN's small supercell that was done for the nearest 18 atoms, out to about the second neighbours, and every method takes the outer ones' part from there. HSE06 and PBEsol take the change from the small supercell to the large one from r²SCAN. Further out, to about 9 Å, the change in the force constants comes from the defect's strain and the pure crystal's third-order constants.", "Each phonon's rate of scattering is the T-matrix's, which holds to all orders for one defect in an endless crystal (after Mingo and others, 2010). It's averaged over the defect's orientations, multiplied by the concentration, and added to the phonon's other rates. A rate that is given for a frequency is a weighted mean over the phonons within about 12% of it, each scaled to it as the fourth power (or within about 20% and as the square, for the pure crystal's). So near a sharp resonance it can be far from the rate at that very frequency. Mass and bonds interfere, so their separate parts don't add up to the whole. A resonance here is a frequency at which one scattering channel's phase shift rises through an odd multiple of π/2, where that channel scatters as strongly as it can. It may be sharp or very broad, and is counted only if the shift goes on by at least 0.1π before it falls back. The shifts are found with the crystal's spectrum smoothed over about 0.2% of its highest frequency, so a resonance that needs a sharper feature of that spectrum, such as a flat band's edge, isn't counted. In 200 tests on coarser grids of frequencies and wavevectors, 96% gave the same result within 3%. In the others the lowest resonance moved by up to 60%, or was found on only one grid.", "The pure crystal was relaxed in each method, at 0 K and with no thermal expansion. HSE06's was relaxed in r²SCAN with the hybrid's change in the forces and stress added, as found in a supercell of 72 atoms.", "Its harmonic force constants come from moving each atom by ±0.02 Å, in r²SCAN in a supercell of 192 atoms. HSE06's and PBEsol's are those, plus the method's own difference from r²SCAN in 72 atoms. Each supercell has one k-point, away from Γ, and a cutoff of 420 eV. The dipoles' long-range part has VASP's Born charges in PBEsol, and the electronic permittivity in r²SCAN from our DFT code. It's multiplied by 1.09 in HSE06 and 0.88 in PBEsol, as fitted to their distant force constants.", "Its third- and fourth-order constants were fitted to the forces in small, randomly shaken supercells, in r²SCAN and in PBEsol. HSE06 has no fit of its own. It takes r²SCAN's, with the third order multiplied by 0.94, the ratio of the two methods' cubic forces in one shaken supercell.", "The conductivity is the lattice's alone, with three-phonon, four-phonon and natural isotope scattering, and is a mean over directions unless one is named. Relaxation times were summed over a mesh of 10,625 wavevectors, except in the three lowest branches, which our own script summed over 6,000 distinct ones that crowd towards Γ. There the three- and four-phonon rates are interpolated, with the three-phonon ones near Γ calculated on meshes two and four times as fine. For longer waves than were calculated, both are taken to fall as the square of the frequency. What the full solution of the Boltzmann equation adds to the relaxation times' result was taken from a mesh of 2,025 wavevectors, and the tunnelling between branches was added."], "known_error": "This method missed our pass mark against measurements at 300 K. For 11 impurities that give few free carriers, r²SCAN's added thermal resistivity is typically off by a factor of 1.6, either way, where the mark was 1.5. The worst three are off by 2.5 to 3, and the conductivity itself typically by 22%. Of 21 pairs of their samples that differ clearly, 15 are in the right order. A twelfth impurity gave no result. No oxide is in that check. The change in the force constants is cut off beyond the nearest atoms, in every method alike. Against r²SCAN's own forces for a frozen sound wave, on ten dopants, that put the bonds' part of the scattering off by about 10% in the middle of the acoustic band, and by a typical factor of 1.5 (2.7 at worst) at the lowest frequencies tested, either way. Against published calculations of 12 defects, r²SCAN's added resistivity is within 40% for nine. For three shallow dopants it's about two to four times smaller than theirs, which we haven't explained."}, "results": {"r²SCAN": {"mean_conductivity_at_300_K_W_per_m_K": {"pure": 45.6, "1e17 per cm³": 45.6, "1e18 per cm³": 45.5, "1e19 per cm³": 44.9, "1e20 per cm³": 39.4, "1e21 per cm³": 21.0}, "defects_per_cm3_that_lower_it_by": {"a tenth": 7e+19, "half": 8.2e+20}, "with_1e20_defects_per_cm3": {"fall_at_300_K_percent": 14, "added_thermal_resistivity_at_300_K_m_K_per_kW": 3.4, "conductivity_at_300_K_with_part_of_the_scattering_W_per_m_K": {"the change of mass alone": 45.6, "the change of the bonds alone": 39.4}, "other_conductivities_W_per_m_K": {"across c, at 300 K": {"pure": 44.1, "with_defects": 38.1}, "along c, at 300 K": {"pure": 48.6, "with_defects": 42.1}, "at 200 K": {"pure": 77.9, "with_defects": 61.3}, "at 400 K": {"pure": 31.5, "with_defects": 28.5}, "at 600 K": {"pure": 18.9, "with_defects": 17.8}, "with boundaries that limit free paths to 20 nm, at 300 K": {"pure": 11.0, "with_defects": 10.4}, "with boundaries that limit free paths to 100 nm, at 300 K": {"pure": 22.2, "with_defects": 20.1}, "with boundaries that limit free paths to 1000 nm, at 300 K": {"pure": 36.3, "with_defects": 31.6}}, "below_which_half_of_the_heat_is_carried_by_relaxation_times_at_300_K": {"frequency_THz": {"pure": 2.4}, "free_path_nm": {"pure": 98}}, "mean_scattering_rates_of_phonons_at_300_K_per_ns": {"1.5 THz": {"by_the_defects": 2.2, "by_their_mass_alone": 0.00073, "by_their_bonds_alone": 2.2, "in_the_pure_crystal": 14}, "2 THz": {"by_the_defects": 5.9, "by_their_mass_alone": 0.0022, "by_their_bonds_alone": 6.0, "in_the_pure_crystal": 22}, "3 THz": {"by_the_defects": 16, "by_their_mass_alone": 0.018, "by_their_bonds_alone": 16, "in_the_pure_crystal": 72}, "4 THz": {"by_the_defects": 13, "by_their_mass_alone": 0.016, "by_their_bonds_alone": 13, "in_the_pure_crystal": 120}}}, "lowest_resonance": "none up to 5.8 THz, below which over 90% of the pure crystal's heat is carried", "the_guest's_neighbours": [{"to": "3 Zn", "distance_Å": 1.95, "stretching_constant_eV_per_Å2": 6.2}, {"to": "1 Zn", "distance_Å": 1.96, "stretching_constant_eV_per_Å2": 5.6}], "O's_neighbours_in_the_pure_crystal": [{"to": "3 Zn", "distance_Å": 1.97, "stretching_constant_eV_per_Å2": 6.0}, {"to": "1 Zn", "distance_Å": 1.98, "stretching_constant_eV_per_Å2": 5.6}], "principal_stiffnesses_against_moving_that_atom_alone_eV_per_Å2": {"N": [12.0, 12.6, 13.2], "O in the pure crystal": [12.5, 13.2, 13.2]}}, "HSE06": {"mean_conductivity_at_300_K_W_per_m_K": {"pure": 51.5, "1e17 per cm³": 51.5, "1e18 per cm³": 51.2, "1e19 per cm³": 48.5, "1e20 per cm³": 34.7, "1e21 per cm³": 13.9}, "defects_per_cm3_that_lower_it_by": {"a tenth": 1.8e+19, "half": 2.6e+20}, "with_1e20_defects_per_cm3": {"fall_at_300_K_percent": 33, "added_thermal_resistivity_at_300_K_m_K_per_kW": 9.4, "conductivity_at_300_K_with_part_of_the_scattering_W_per_m_K": {"the change of mass alone": 51.5, "the change of the bonds alone": 34.7}, "other_conductivities_W_per_m_K": {"across c, at 300 K": {"pure": 50.4, "with_defects": 34.0}, "along c, at 300 K": {"pure": 53.7, "with_defects": 36.3}, "at 200 K": {"pure": 88.8, "with_defects": 49.3}, "at 400 K": {"pure": 35.4, "with_defects": 26.4}, "at 600 K": {"pure": 21.1, "with_defects": 17.5}, "with boundaries that limit free paths to 20 nm, at 300 K": {"pure": 11.0, "with_defects": 10.0}, "with boundaries that limit free paths to 100 nm, at 300 K": {"pure": 22.6, "with_defects": 18.3}, "with boundaries that limit free paths to 1000 nm, at 300 K": {"pure": 39.1, "with_defects": 27.4}}, "below_which_half_of_the_heat_is_carried_by_relaxation_times_at_300_K": {"frequency_THz": {"pure": 2.3}, "free_path_nm": {"pure": 140}}, "mean_scattering_rates_of_phonons_at_300_K_per_ns": {"1.5 THz": {"by_the_defects": 12, "by_their_mass_alone": 0.00064, "by_their_bonds_alone": 12, "in_the_pure_crystal": 11}, "2 THz": {"by_the_defects": 27, "by_their_mass_alone": 0.0019, "by_their_bonds_alone": 27, "in_the_pure_crystal": 18}, "3 THz": {"by_the_defects": 28, "by_their_mass_alone": 0.014, "by_their_bonds_alone": 29, "in_the_pure_crystal": 66}, "4 THz": {"by_the_defects": 16, "by_their_mass_alone": 0.015, "by_their_bonds_alone": 16, "in_the_pure_crystal": 130}}}, "lowest_resonance": "none up to 5.7 THz, below which over 90% of the pure crystal's heat is carried", "the_guest's_neighbours": [{"to": "1 Zn", "distance_Å": 1.97, "stretching_constant_eV_per_Å2": 5.5}, {"to": "2 Zn", "distance_Å": 1.98, "stretching_constant_eV_per_Å2": 4.7}, {"to": "1 Zn", "distance_Å": 2.02, "stretching_constant_eV_per_Å2": 2.1}], "O's_neighbours_in_the_pure_crystal": [{"to": "3 Zn", "distance_Å": 1.98, "stretching_constant_eV_per_Å2": 5.6}, {"to": "1 Zn", "distance_Å": 1.99, "stretching_constant_eV_per_Å2": 5.2}], "principal_stiffnesses_against_moving_that_atom_alone_eV_per_Å2": {"N": [8.2, 10.3, 11.7], "O in the pure crystal": [12.5, 13.2, 13.2]}}, "PBEsol": {"mean_conductivity_at_300_K_W_per_m_K": {"pure": 44.0, "1e17 per cm³": 43.9, "1e18 per cm³": 43.9, "1e19 per cm³": 43.4, "1e20 per cm³": 39.1, "1e21 per cm³": 22.9}, "defects_per_cm3_that_lower_it_by": {"a tenth": 8.9e+19, "half": "over 1e21"}, "with_1e20_defects_per_cm3": {"fall_at_300_K_percent": 11, "added_thermal_resistivity_at_300_K_m_K_per_kW": 2.8, "conductivity_at_300_K_with_part_of_the_scattering_W_per_m_K": {"the change of mass alone": 43.9, "the change of the bonds alone": 39.2}, "other_conductivities_W_per_m_K": {"across c, at 300 K": {"pure": 42.8, "with_defects": 37.9}, "along c, at 300 K": {"pure": 46.3, "with_defects": 41.6}, "at 200 K": {"pure": 75.2, "with_defects": 62.3}, "at 400 K": {"pure": 30.4, "with_defects": 28.0}, "at 600 K": {"pure": 17.9, "with_defects": 17.1}, "with boundaries that limit free paths to 20 nm, at 300 K": {"pure": 10.4, "with_defects": 9.77}, "with boundaries that limit free paths to 100 nm, at 300 K": {"pure": 20.8, "with_defects": 18.9}, "with boundaries that limit free paths to 1000 nm, at 300 K": {"pure": 34.5, "with_defects": 30.6}}, "below_which_half_of_the_heat_is_carried_by_relaxation_times_at_300_K": {"frequency_THz": {"pure": 2.2}, "free_path_nm": {"pure": 110}}, "mean_scattering_rates_of_phonons_at_300_K_per_ns": {"1.5 THz": {"by_the_defects": 1.2, "by_their_mass_alone": 0.00077, "by_their_bonds_alone": 1.2, "in_the_pure_crystal": 13}, "2 THz": {"by_the_defects": 3.9, "by_their_mass_alone": 0.0024, "by_their_bonds_alone": 3.9, "in_the_pure_crystal": 22}, "3 THz": {"by_the_defects": 19, "by_their_mass_alone": 0.019, "by_their_bonds_alone": 18, "in_the_pure_crystal": 77}, "4 THz": {"by_the_defects": 16, "by_their_mass_alone": 0.015, "by_their_bonds_alone": 15, "in_the_pure_crystal": 120}}}, "lowest_resonance": "none up to 5.6 THz, below which over 90% of the pure crystal's heat is carried", "the_guest's_neighbours": [{"to": "3 Zn", "distance_Å": 1.93, "stretching_constant_eV_per_Å2": 7.7}, {"to": "1 Zn", "distance_Å": 1.94, "stretching_constant_eV_per_Å2": 6.7}], "O's_neighbours_in_the_pure_crystal": [{"to": "4 Zn", "distance_Å": 1.97, "stretching_constant_eV_per_Å2": 5.6}], "principal_stiffnesses_against_moving_that_atom_alone_eV_per_Å2": {"N": [12.9, 14.5, 14.6], "O in the pure crystal": [12.1, 12.6, 12.6]}}}, "agreement": "At 300 K, 1e20 of these defects per cm³ lower the mean conductivity by 14% in r²SCAN, 33% in HSE06 and 11% in PBEsol. So the methods disagree on the added resistivity, whose largest value is 3.34 times the smallest. Beside that of the O that it replaces, the guest's mean stiffness is 3% lower in r²SCAN, 22% lower in HSE06 and 13% higher in PBEsol, so they disagree on that change's sign. In every method the change of the bonds alone scatters more than that of mass. None of them has a resonance in the range that was searched.", "structure": {"host": {"cell_in_Å": {"r²SCAN": {"a": 3.241, "c": 5.22}, "HSE06": {"a": 3.255, "c": 5.244}, "PBEsol": {"a": 3.236, "c": 5.225}}, "sites_in_r²SCAN": [["Zn", "2b", 0.3333, 0.6667, -0.0003], ["O", "2b", 0.3333, 0.6667, 0.3793]], "starting_structure": "a measured one from the Crystallography Open Database"}, "the_guest's_place_in_r²SCAN_as_fractions_of_the_cell": [0.332, 0.667, 0.379], "nearby_atoms_in_r²SCAN_in_Å_from_the_guest_with_x_along_a_and_y_in_the_plane_of_a_and_b": [["N", 0.0, 0.0, 0.0], ["Zn", -0.06, 1.86, 0.6], ["Zn", 0.06, 0.03, -1.95], ["Zn", 1.58, -0.99, 0.59], ["Zn", -1.58, -0.92, 0.7], ["O", -1.57, -0.91, -2.59], ["O", 1.62, -0.95, 2.59], ["O", -0.01, 1.88, 2.59], ["O", 3.22, -0.03, 0.0], ["O", 1.59, 2.8, 0.0], ["O", -3.22, -0.01, 0.02], ["Zn", 0.0, 0.0, 3.23], ["O", -1.62, -2.79, 0.02], ["O", 1.65, -0.94, -2.64], ["O", 0.01, 1.89, -2.64], ["O", -1.64, -0.95, 2.67], ["O", -1.65, 2.84, -0.01], ["O", 1.64, -2.86, -0.01]]}, "notes": {"on all the methods": ["These values are for this defect alone, spread at random, with no clusters or precipitates. The higher concentrations may be far more than the crystal can dissolve.", "Scattering by the defect's spin, or by its hopping between equivalent distortions, is left out.", "Spin–orbit coupling is left out.", "In r²SCAN, the added resistivity at 1e20 per cm³ changes by 3.3% without the finest mesh of wavevectors, by relaxation times, and by 18% if the second neighbours' own force constants come from the strain alone. So the change in the bonds reaches far, and some of it probably lies beyond the atoms that were moved.", "The pure crystal's own force constants and scattering rates were calculated once beforehand, in 715 core-hours, which the runs below leave out."], "on PBEsol": ["Its highest filled level lies only 0.18 eV below the lowest empty one of that spin. The force constants are sensitive to that gap, and phonons may also scatter by exciting the electrons, which is left out."]}, "run_times": ["r²SCAN relaxation in VASP, 4 runs (72 to 192 atoms): 1,539 to 4,476 s each on 32 vCPUs (AMD EPYC, Intel Xeon).", "r²SCAN relaxation in VASP (72 atoms): 586 s on 16 vCPUs (AMD EPYC).", "r²SCAN force constants in VASP, 12 runs (72 atoms): 973 to 3,825 s each on 16 vCPUs (AMD EPYC, Intel Xeon).", "the change in the force constants, and the supercell's stability, 10 runs: 1 to 3 s each on 4 vCPUs (AMD EPYC, Intel Xeon).", "r²SCAN force constants in VASP, 5 runs (192 atoms): 6,853 to 11,557 s each on 32 vCPUs (AMD EPYC, Intel Xeon).", "the T-matrix, and the Boltzmann equation in phono3py, 3 runs: 189 to 247 s each on 16 vCPUs (AMD EPYC, Intel Xeon).", "the scattering's phase shifts, for any resonances, 3 runs: 55 to 82 s each on 16 vCPUs (AMD EPYC).", "HSE06 relaxation in VASP, 2 runs (72 atoms): 1,786 to 1,823 s each on 32 vCPUs (Intel Xeon).", "HSE06 single point, with the orbitals' phases, in VASP (72 atoms): 1,054 s on 32 vCPUs (AMD EPYC).", "HSE06 force constants in VASP, 4 runs (72 atoms): 3,599 to 6,780 s each on 32 vCPUs (AMD EPYC, Intel Xeon).", "PBEsol relaxation in VASP (72 atoms): 777 s on 16 vCPUs (AMD EPYC).", "PBEsol force constants in VASP (72 atoms): 3,280 s on 16 vCPUs (AMD EPYC)."]}